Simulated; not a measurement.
{"formula": "NaCrSi2O6", "space_group": "C2/c", "property": "formation and cohesive energy", "units": {"formation energy": "eV per atom", "cohesive energy": "eV per atom"}, "notes": ["The measured volume is a single paper's, mostly at room temperature, and other papers' can differ from it by 1 or 2%.", "These energies are for 0 K, without zero-point motion, and without spin–orbit coupling unless their method names it.", "The starting structure is a measured one from the Crystallography Open Database, with 20 atoms in the primitive cell.", "The ground states with a U are in r²SCAN+U (U = 1 eV on Cr) and PBE+U (U = 2.8 eV on Cr).", "Each ground state has the lowest of a few collinear magnetic orders, which needn't be the real crystal's.", "A method without structure_from relaxed the crystal itself. Its time sums all of its runs on this crystal, with any search of magnetic orders. A method with structure_from starts from that ground state, whose runs its time leaves out, and so does one with relaxed_again_from, which then relaxes the crystal by its own method. Runs on elements and free atoms, which many crystals share, are mostly left out too. Machines differ, so like runs' times can differ severalfold. K-points are counted before symmetry."], "calculated": {"the local density approximation": [{"method": "LDA", "program": "our DFT code", "notes": ["Its PAW files were made for PBE, and in tests two programs' LDA formation energies typically differed by 0.01 eV per atom, and by 0.02 in oxides."], "values": {"formation energy": -2.759}, "volume_above_measured_percent": -3.4, "magnetic_order": "antiferromagnetic", "vCPU_hours": 0.81, "longest_run": "Our DFT code, LDA single point with band energies (20 atoms, 196 k-points, bands at 17 k-points, spin-polarised): 29 s on 16 vCPUs (AMD EPYC)"}], "GGAs": [{"method": "BLYP", "program": "our DFT code", "values": {"formation energy": -2.553}, "volume_above_measured_percent": 6.2, "magnetic_order": "antiferromagnetic", "vCPU_hours": 0.66, "longest_run": "Our DFT code, BLYP single point (40 atoms, 16 k-points, spin-polarised, light settings): 20 s on 4 vCPUs (Intel Xeon)"}, {"method": "PBE", "program": "our DFT code", "values": {"formation energy": -2.449}, "volume_above_measured_percent": 3.6, "magnetic_order": "antiferromagnetic", "vCPU_hours": 0.67, "longest_run": "Our DFT code, PBE single point (40 atoms, 16 k-points, spin-polarised, light settings): 31 s on 4 vCPUs (Intel Xeon)"}, {"method": "PBEsol", "program": "our DFT code", "values": {"formation energy": -2.517}, "volume_above_measured_percent": 0.1, "magnetic_order": "antiferromagnetic", "vCPU_hours": 0.88, "longest_run": "Our DFT code, PBEsol single point with band energies (20 atoms, 175 k-points, bands at 106 k-points, spin-polarised): 30 s on 16 vCPUs (Intel Xeon)"}, {"method": "revPBE", "program": "our DFT code", "values": {"formation energy": -2.308}, "volume_above_measured_percent": 6.2, "magnetic_order": "antiferromagnetic, undecided", "vCPU_hours": 0.87, "longest_run": "Our DFT code, revPBE single point with band energies (20 atoms, 168 k-points, bands at 106 k-points, spin-polarised): 39 s on 16 vCPUs (Intel Xeon)"}, {"method": "RPBE", "program": "our DFT code", "values": {"formation energy": -2.299}, "volume_above_measured_percent": 7.0, "magnetic_order": "ferromagnetic, undecided", "vCPU_hours": 0.72, "longest_run": "Our DFT code, RPBE single point (20 atoms, 30 k-points, spin-polarised, light settings): 19 s on 4 vCPUs (Intel Xeon)"}], "GGAs with dispersion forces": [{"method": "BEEF-vdW", "program": "VASP 6.6.1", "values": {"formation energy": -2.492}, "volume_above_measured_percent": 4.0, "magnetic_order": "antiferromagnetic"}, {"method": "optB86b-vdW", "program": "VASP 6.6.1", "values": {"formation energy": -2.604}, "volume_above_measured_percent": 1.0, "magnetic_order": "antiferromagnetic"}, {"method": "optB88-vdW", "program": "VASP 6.6.1", "values": {"formation energy": -2.679}, "volume_above_measured_percent": 1.6, "magnetic_order": "antiferromagnetic"}, {"method": "PBE+D3", "program": "our DFT code", "values": {"formation energy": -2.512}, "volume_above_measured_percent": 1.0, "magnetic_order": "antiferromagnetic", "vCPU_hours": 0.79, "longest_run": "Our DFT code, PBE+D3 single point (20 atoms, 175 k-points, spin-polarised): 28 s on 16 vCPUs (Intel Xeon)"}, {"method": "rev-vdW-DF2", "program": "VASP 6.6.1", "values": {"formation energy": -2.59}, "volume_above_measured_percent": 1.2, "magnetic_order": "antiferromagnetic"}, {"method": "revPBE+D3", "program": "our DFT code", "values": {"formation energy": -2.433}, "volume_above_measured_percent": 0.8, "magnetic_order": "antiferromagnetic", "vCPU_hours": 0.96, "longest_run": "Our DFT code, revPBE+D3 single point with band energies (20 atoms, 175 k-points, bands at 106 k-points, spin-polarised): 39 s on 16 vCPUs (Intel Xeon)"}, {"method": "rVV10", "program": "VASP 6.6.1", "values": {"formation energy": -2.608}, "volume_above_measured_percent": 3.0, "magnetic_order": "antiferromagnetic"}, {"method": "vdW-DF-cx", "program": "VASP 6.6.1", "values": {"formation energy": -2.548}, "volume_above_measured_percent": 0.7, "magnetic_order": "antiferromagnetic"}, {"method": "vdW-DF2", "program": "VASP 6.6.1", "values": {"formation energy": -2.695}, "volume_above_measured_percent": 6.3, "magnetic_order": "antiferromagnetic"}, {"method": "vdW-DF3-opt2", "program": "VASP 6.6.1", "values": {"formation energy": -2.622}, "volume_above_measured_percent": 0.7, "magnetic_order": "antiferromagnetic"}], "meta-GGAs": [{"method": "LAK", "program": "VASP 6.6.1", "values": {"formation energy": -2.813}, "volume_above_measured_percent": 1.2, "magnetic_order": "ferromagnetic, undecided"}, {"method": "MS2", "program": "VASP 6.6.1", "values": {"formation energy": -2.613}, "volume_above_measured_percent": 0.2, "magnetic_order": "ferromagnetic, undecided"}, {"method": "revTPSS", "program": "VASP 6.6.1", "notes": ["In our tests this functional took one or more elements, which it isn't run on, to energies that seem too low by over 0.1 eV per atom. A compound could do the same."], "values": {"formation energy": -2.521}, "volume_above_measured_percent": 1.5, "magnetic_order": "antiferromagnetic"}, {"method": "r²SCAN", "program": "our DFT code", "values": {"formation energy": -2.775, "cohesive energy": 5.87}, "volume_above_measured_percent": 0.3, "magnetic_order": "ferromagnetic, undecided", "vCPU_hours": 0.88, "longest_run": "Our DFT code, r²SCAN single point with band energies (20 atoms, 224 k-points, bands at 107 k-points, spin-polarised): 41 s on 16 vCPUs (Intel Xeon)"}, {"method": "r²SCAN", "program": "VASP 6.6.1", "values": {"formation energy": -2.781, "cohesive energy": 5.85}, "volume_above_measured_percent": 0.2, "magnetic_order": "ferromagnetic, undecided"}, {"method": "r²SCAN+D3", "program": "our DFT code", "values": {"formation energy": -2.81}, "volume_above_measured_percent": -0.8, "magnetic_order": "ferromagnetic, undecided", "vCPU_hours": 1.2, "longest_run": "Our DFT code, r²SCAN+D3 relaxation (20 atoms, 224 k-points, spin-polarised, 5 steps): 47 s on 16 vCPUs (Intel Xeon)"}, {"method": "r²SCAN+D4", "program": "our DFT code", "values": {"formation energy": -2.819}, "volume_above_measured_percent": -0.6, "magnetic_order": "ferromagnetic, undecided", "vCPU_hours": 1.5, "longest_run": "Our DFT code, r²SCAN+D4 relaxation (20 atoms, 240 k-points, spin-polarised, 5 steps): 47 s on 16 vCPUs (Intel Xeon)"}, {"method": "r²SCAN+rVV10", "program": "our DFT code", "values": {"formation energy": -2.822, "cohesive energy": 5.98}, "volume_above_measured_percent": -0.7, "magnetic_order": "ferromagnetic, undecided", "vCPU_hours": 0.87, "longest_run": "Our DFT code, r²SCAN+rVV10 relaxation (20 atoms, 45 k-points, spin-polarised, 6 steps): 37 s on 16 vCPUs (AMD EPYC)"}, {"method": "SCAN", "program": "VASP 6.6.1", "values": {"formation energy": -2.821}, "volume_above_measured_percent": -0.4, "magnetic_order": "ferromagnetic, undecided"}], "functionals with a Hubbard U": [{"method": "PBE+U", "program": "our DFT code", "is_fitted_to_such_measurements": true, "notes": ["The reference energies of O₂, F₂, Cl₂ and each metal with a U, and most values of U, were fitted to measured formation enthalpies, which may have included this crystal's."], "values": {"formation energy": -2.792}, "volume_above_measured_percent": 4.1, "magnetic_order": "ferromagnetic, undecided", "vCPU_hours": 1.4, "longest_run": "Our DFT code, PBE+U single point (40 atoms, 128 k-points, spin-polarised): 58 s on 16 vCPUs (Intel Xeon)"}, {"method": "r²SCAN+U", "program": "our DFT code", "is_fitted_to_such_measurements": true, "notes": ["The reference energies of O₂, F₂, Cl₂ and each metal with a U, and most values of U, were fitted to measured formation enthalpies, which may have included this crystal's."], "values": {"formation energy": -2.832}, "volume_above_measured_percent": 0.4, "magnetic_order": "ferromagnetic, undecided", "vCPU_hours": 1.9, "longest_run": "Our DFT code, r²SCAN+U single point (80 atoms, 60 k-points, spin-polarised): 2.8 min on 16 vCPUs (Intel Xeon)"}], "hybrid functionals": [{"method": "B3LYP", "program": "our DFT code", "values": {"formation energy": -2.776}, "volume_above_measured_percent": 2.8, "magnetic_order": "ferromagnetic, undecided", "vCPU_hours": 6.3, "longest_run": "Our DFT code, B3LYP single point (40 atoms, 16 k-points, spin-polarised): 7.1 min on 16 vCPUs (Intel Xeon)"}, {"method": "HSE06", "program": "our DFT code", "values": {"formation energy": -2.665}, "volume_above_measured_percent": 0.6, "magnetic_order": "ferromagnetic, undecided", "vCPU_hours": 5.3, "longest_run": "Our DFT code, HSE06 single point (40 atoms, 16 k-points, spin-polarised): 7.4 min on 16 vCPUs (AMD EPYC)"}, {"method": "HSE06+D3", "program": "our DFT code", "values": {"formation energy": -2.731}, "volume_above_measured_percent": -1.9, "magnetic_order": "ferromagnetic, undecided", "vCPU_hours": 4.3, "longest_run": "Our DFT code, HSE06+D3 single point (20 atoms, 30 k-points, spin-polarised): 3.0 min on 16 vCPUs (Intel Xeon)"}, {"method": "HSEsol", "program": "our DFT code", "values": {"formation energy": -2.746}, "volume_above_measured_percent": -1.8, "magnetic_order": "ferromagnetic, undecided", "vCPU_hours": 18, "longest_run": "Our DFT code, HSEsol relaxation (40 atoms, 16 k-points, spin-polarised, 5 steps): 37 min on 16 vCPUs (Intel Xeon)"}, {"method": "PBE0", "program": "our DFT code", "values": {"formation energy": -2.674}, "volume_above_measured_percent": 0.5, "magnetic_order": "ferromagnetic, undecided", "vCPU_hours": 4.8, "longest_run": "Our DFT code, PBE0 single point (40 atoms, 16 k-points, spin-polarised): 5.2 min on 16 vCPUs (AMD EPYC)"}, {"method": "r²SCAN0", "program": "our DFT code", "values": {"formation energy": -2.879}, "volume_above_measured_percent": -1.3, "magnetic_order": "ferromagnetic, undecided", "vCPU_hours": 7.5, "longest_run": "Our DFT code, r²SCAN0 single point (40 atoms, 16 k-points, spin-polarised): 11 min on 16 vCPUs (Intel Xeon)"}, {"method": "r²SCANh", "program": "our DFT code", "values": {"formation energy": -2.822}, "volume_above_measured_percent": -0.4, "magnetic_order": "ferromagnetic, undecided", "vCPU_hours": 6.0, "longest_run": "Our DFT code, r²SCANh single point (40 atoms, 16 k-points, spin-polarised): 9.3 min on 16 vCPUs (Intel Xeon)"}]}, "without_a_value": [{"methods": ["AM05 in VASP"], "why": "It ran, and gave no value of this that we count. Its report says: Elemental O couldn't be calculated in AM05, so there is no formation energy."}, {"methods": ["OFR2 in VASP"], "why": "Our set-up doesn't run it."}]}